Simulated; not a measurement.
{"formula": "C6H8Ag2N4O6S", "space_group": "P-1", "property": "band gap under pressure", "method": {"name": "r²SCAN+rVV10, from cells of slightly less and more volume with the shape and atoms relaxed, at 0 K", "program": "dft", "known_error": "In our tests of r²SCAN on nine mostly stiff crystals without moments, the gap's dE/d ln V was on average 1.0 eV from the measured one and its dE/dP 7 meV per GPa, though a soft crystal's error per GPa can be many times that."}, "notes": ["Its molecules, chains or layers are only weakly bound to one another, so the modulus, and any slope per GPa, is rough.", "The remaining notes are on the crystal's structure and ground state.", "r²SCAN+rVV10 puts Cu's and Ag's filled d levels too high, so such a compound's gap is typically 0.6 to 1.1 eV too narrow, and can close."], "caution": "Some of these results are doubtful; see the notes after them.", "structure": {"cell": {"a": 8.092, "b": 8.686, "c": 8.888, "alpha": 87.03, "beta": 74.15, "gamma": 66.77}, "sites": [["Ag", "2i", 0.0693, 0.205, 0.4467], ["Ag", "2i", 0.2628, 0.4594, 0.3817], ["C", "2i", 0.1247, 0.1968, 0.792], ["C", "2i", 0.1408, 0.1877, 0.0696], ["C", "2i", 0.1647, 0.2518, 0.9192], ["C", "2i", 0.2239, 0.3837, 0.8973], ["C", "2i", 0.2399, 0.4529, 0.7496], ["C", "2i", 0.2583, 0.4423, 0.026], ["O", "2i", 0.1174, 0.9404, 0.3293], ["O", "2i", 0.235, 0.8119, 0.9276], ["O", "2i", 0.2798, 0.7041, 0.4673], ["O", "2i", 0.3804, 0.699, 0.1833], ["O", "2i", 0.4315, 0.8855, 0.3454], ["O", "2i", 0.4783, 0.8416, 0.6512], ["N", "2i", 0.1375, 0.2697, 0.6588], ["N", "2i", 0.1682, 0.252, 0.1862], ["N", "2i", 0.1953, 0.3991, 0.6377], ["N", "2i", 0.2279, 0.3809, 0.1636], ["H", "2i", 0.0758, 0.0963, 0.8], ["H", "2i", 0.0954, 0.0853, 0.0952], ["H", "2i", 0.298, 0.7873, 0.0105], ["H", "2i", 0.2858, 0.5555, 0.7234], ["H", "2i", 0.306, 0.5436, 1.0168], ["H", "2i", 0.3248, 0.8207, 0.8319], ["H", "2i", 0.4473, 0.8532, 0.5511], ["H", "2i", 0.4764, 0.0704, 0.3426], ["S", "2i", 0.3021, 0.8086, 0.3293]], "relaxed_in": "r²SCAN+rVV10", "starting_structure": "a measured one from the Crystallography Open Database"}, "values": {"gap_slope_with_pressure_meV_per_GPa": 2.4, "gap_slope_with_log_volume_eV": -0.05, "least_direct_gap_slope_with_log_volume_eV": -0.25, "hydrostatic_bulk_modulus_GPa": 22.1}, "ground_state": {"method": "r²SCAN+rVV10", "program": "dft", "energy_above_hull_meV_per_atom": 294, "band_gap_eV": 1.45, "magnetic_order": "none"}, "notes_on_the_results": {"notes": ["With 2% less and more volume (steps of 0.02 in ln V), and the shape and atoms relaxed, the pressure changes by +0.45 and −0.43 GPa, which is a bulk modulus of 22.1 GPa. Each 1% of volume changes a by 0.62%, b by 0.14% and c by 0.07%, and the angles too.", "The r²SCAN+rVV10 gap changes by −2 meV when squeezed and by −4 meV when stretched, so dE/d ln V is −0.05 eV and dE/dP is 2.4 meV per GPa. The two sides differ, so that slope is rough.", "The least direct gap changes by +5 meV when squeezed and by −5 meV when stretched, so its dE/d ln V is −0.25 eV and its dE/dP is 11.2 meV per GPa.", "A slope of under 1 eV in the volume is within the method's error, so even its sign is unsure.", "The remaining notes are on the crystal's structure and ground state.", "Its volume ends 6% smaller than in the measured structure from which it began. The calculation leaves out thermal and zero-point expansion."]}, "run_times": {"this_property": ["r²SCAN+rVV10 relaxation in a fixed cell, 11 runs (54 atoms, 80 k-points): from 30 s (1 step) to 4.3 min (7 steps) on 16 vCPUs, summing to 19 min.", "r²SCAN+rVV10 single point with band energies, 3 runs (54 atoms): from 20 s (3×3×3 k-mesh, bands at 54 k-points) to 26 s (18 k-points, bands at 66 k-points) on 16 vCPUs (AMD EPYC), summing to 70 s.", "Together these used 5.4 vCPU-hours."]}}